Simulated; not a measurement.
{"formula": "KNd2CuS4", "space_group": "Cmcm", "property": "elastic stiffness", "method": {"name": "r²SCAN, from the stresses under strains of about 1% with the atoms relaxed, at 0 K", "program": "our DFT code", "known_error": "In our tests of r²SCAN on semiconductors and insulators without moments, the bulk modulus was typically 6% from the measured one (167 crystals), and the shear modulus 4%, mostly too high (57)."}, "notes": ["The constants are the independent ones, in Voigt's notation, with x along a and y in the plane of a and b.", "The first three moduli are a polycrystal's, as Hill's means of Reuss's and Voigt's bounds, and they give the sound speeds and the Debye temperature. The hydrostatic bulk modulus is a single crystal's, in the limit of zero pressure. The minimum conductivity is Cahill's estimate of what vibrations alone would carry in the same solid fully disordered, at high temperature, and isn't the crystal's.", "An elastically stable crystal can still have unstable vibrations.", "With 4f held in the core, any softening from those electrons' order or their response to a strain is left out. In our tests on 19 such crystals of trivalent lanthanides, eight of them elements, the bulk modulus was typically 4% from the measured one.", "The remaining notes are on the crystal's structure and ground state.", "Nd is calculated as trivalent, with its 4f electrons held in the core, so their moment and levels are left out. Its PAW file is pslibrary's, regenerated with an added f projector that was set by agreement with VASP.", "r²SCAN puts Cu's and Ag's filled d levels too high, so such a compound's gap is typically 0.6 to 1.1 eV too narrow, and can close."], "values": {"bulk_modulus_GPa": 52.2, "shear_modulus_GPa": 29.8, "young_modulus_GPa": 75.2, "poisson_ratio": 0.26, "elastically_stable": true, "elastic_constants_GPa": {"C11": 111, "C12": 31.6, "C13": 23.9, "C22": 75.8, "C23": 38.6, "C33": 96.8, "C44": 23.3, "C55": 28.6, "C66": 38.7}, "density_g_per_cm3": 4.37, "hydrostatic_bulk_modulus_GPa": 52.0, "bulk_modulus_bounds_GPa": [52.0, 52.5], "shear_modulus_bounds_GPa": [28.9, 30.8], "universal_anisotropy_index": 0.34, "bulk_over_shear_modulus": 1.75, "young_moduli_along_x_y_z_GPa": [97.3, 55.8, 76.5], "linear_compressibilities_along_x_y_z_per_TPa": [5.48, 7.95, 5.81], "longitudinal_sound_speed_km_per_s": 4.59, "transverse_sound_speed_km_per_s": 2.61, "mean_sound_speed_km_per_s": 2.91, "debye_temperature_K": 297, "minimum_lattice_thermal_conductivity_W_per_m_K": 0.64}, "structure": {"cell": {"a": 4.067, "b": 13.876, "c": 14.003}, "sites": [["K", "4c", 0, 0.1068, 0.25], ["Nd", "8f", 0, 0.3652, 0.0622], ["Cu", "4c", 0, 0.8371, 0.25], ["S", "4a", 0, 0, 0], ["S", "4c", 0, 0.4294, 0.25], ["S", "8f", 0, 0.2634, 0.6159]], "relaxed_in": "r²SCAN", "starting_structure": "a measured one from the Crystallography Open Database"}, "ground_state": {"method": "r²SCAN", "program": "our DFT code", "energy_above_hull_meV_per_atom": 0, "magnetic_order_without_4f_moments": "none"}, "run_times": {"this_property": ["Our DFT code, r²SCAN relaxation in a fixed cell for the elastic constants, 7 runs (16 atoms, 48 k-points): from 11 s (2 steps) to 32 s (6 steps) on 16 vCPUs (AMD EPYC), summing to 2.4 min."]}}